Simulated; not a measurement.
{"formula": "CsUCl4", "space_group": "C2/c", "property": "refractive index and optical absorption", "method": {"name": "r²SCAN+U by independent particles, moved to HSE06's gap, without excitons, local fields, phonons or spin–orbit coupling", "program": "dft", "known_error": "We have no test on magnets, and in our tests on 54 other crystals with direct gaps over 1.2 eV, it missed the refractive index measured below the gap by 3% on average."}, "notes": ["Spin–orbit coupling, which is left out, splits a partly filled f shell, and may change the gap and this spectrum markedly.", "The onsets share the error of HSE06's gap. We have no test on such magnets, and in our tests on four magnetic dioxides of actinides HSE06 missed the measured gap by 0.3 eV on average.", "Coordinates of k are in the reciprocal axes of the conventional cell.", "The remaining notes are on the crystal's structure and ground state.", "The ground state's moments on uranium are the spins alone, without the orbital moments that spin–orbit coupling brings. The real moments on uranium, and their order, may be quite different, or they may vanish.", "The ground state's two gaps alone don't show whether spin–orbit coupling has inverted the bands.", "In our tests on UO₂, CeO₂ and CeF₃, the gap in r²SCAN+U was about 1 to 3 eV too narrow (against the measured gaps in Chen and Kaltsoyannis, J. Phys. Chem. C 126, 11426, 2022; Lukens et al., Chemical Science, 2023; and Itoh et al., Journal of Luminescence, 2009).", "r²SCAN+U can choose the wrong magnetic order, or give one to a crystal that really has none."], "caution": "Some of these results are doubtful; see the notes after them.", "values": {"refractive_index_at_long_wavelengths": 2.28, "electronic_permittivity": 5.82, "refractive_index_at_589_nm": 1.48, "refractive_index_at_589_nm_by_polarisation": {"along c": 0.89, "perpendicular to the bc plane": 1.77, "along b": 1.79}, "birefringence_at_long_wavelengths": 1.659, "birefringence_at_589_nm": 0.902, "abbe_number": null, "onset_of_direct_absorption_at_1_per_μm_eV": 0.87, "onset_above_band_gap_eV": 0.0, "onset_of_direct_absorption_at_10_per_μm_eV": 0.88, "direct_absorption_at_589_nm_per_μm": 2.2, "efficiency_of_an_ideal_solar_cell_0.5_μm_thick_by_direct_absorption_percent": 26.8}, "structure": {"cell": {"a": 8.591, "b": 14.735, "c": 6.868, "beta": 103.05}, "sites": [["Cs", "4e", 0, 0.1466, 0.25], ["U", "4e", 0, 0.499, 0.25], ["Cl", "8f", 0.0829, 0.3509, 0.5252], ["Cl", "8f", 0.2358, 0.0483, 0.9271]], "relaxed_in": "r²SCAN+U (U = 1 eV on uranium)", "starting_structure": "a calculated one from the Alexandria database"}, "ground_state": {"method": "r²SCAN+U", "program": "dft", "energy_above_hull_meV_per_atom": 65, "magnetic_order": "ferromagnetic", "kind_of_order_is_decided_in_this_method": false}, "notes_on_the_results": {"notes": ["Every transition is moved up by 0.50 eV, which makes the least direct gap 0.87 eV, as in HSE06. That is also its band gap.", "The transition across r²SCAN+U's least direct gap, at a point near k = (0.61, 0, 0), is allowed: its Kane energy 2|p|²/m is 1.30 eV, as a mean over polarisations.", "Some polarisation reaches 1 per μm at 0.87 eV, and at 2.46 eV all of them do, a spread of 1.59 eV. The first polarisation lies along c and the last perpendicular to the bc plane, 88° apart.", "Up to 8 eV, the mean ε₂, smoothed by 0.1 eV, has peaks of 12 at 0.9 eV, 0.52 at 4.4 eV, 1.2 at 5.8 eV and 1.0 at 6.5 eV.", "Light of 589 nm lies above the direct gap, so the index there is the real part of a complex one, which we haven't tested and which can change fast with the wavelength. The mean index rises by 0.2551 from 656 to 486 nm, for an Abbe number of 1.9, which doesn't count, since the crystal absorbs at or near those wavelengths.", "The mean indices, the absorption, its onsets and the efficiency are from n and k averaged over the three principal polarisations, whose permittivities are the eigenvalues of the complex tensor. The electronic permittivity is the mean of those eigenvalues in the static limit, and so needn't be the mean index squared. At 589 nm the three polarisations have indices of 0.89, 1.77 and 1.79, and coefficients 4πk/λ of 6.6, 0.08 and under 0.01 per μm. The onsets that are given for single polarisations are for linear ones, which needn't be these. Where the polarisations differ much, a real film or powder can be far from their mean, depending on its grains' size and orientation.", "Sunlight (AM1.5G) offers 52.1 mA/cm² above the band gap of 0.87 eV, of which a film 500 nm thick on a mirror, with no reflection at its front, absorbs 50.2. With only the radiative loss of a perfect absorber with that gap, a film's efficiency would be 26.8%. That is as uncertain as the absorption near the edge.", "The shift exceeds the gap that it corrects, so the strength of the absorption near the edge is uncertain. Where that absorption is strong, the index is uncertain too, even at long wavelengths. In a magnet one shift for all transitions is crude, and those within an ion's own shell, which colour many such crystals, are missing. With uranium, spin–orbit coupling could lower the edge by anything from almost nothing to about 1.2 eV, and no value from this spectrum is corrected for that. If p, d or f levels of uranium form a band edge, spin–orbit coupling mixes them, which can shrink the spread between polarisations. r²SCAN+U misplaces the f levels of uranium, so the transitions from or to them are unreliable.", "The remaining notes are on the crystal's structure and ground state.", "The magnetic order is undecided, since the lowest states are too close to rank with confidence."]}, "run_times": {"this_property": ["HSE06 single point with band energies (12 atoms, 3×3×3 k-mesh, bands at 8 k-points, spin-polarised): 5.9 min on 16 vCPUs (AMD EPYC).", "HSE06 single point with band energies (12 atoms, 3×3×3 k-mesh, bands at 8 k-points, spin-polarised): 8.8 min on 32 vCPUs (Intel Xeon).", "PBEsol+U single point, 3 runs (12 atoms, 6 k-points, spin-polarised): 19 s to 2.7 min each on 4 vCPUs (Intel Xeon), summing to 4.0 min.", "PBEsol+U search for the lowest filling of the orbitals (12 atoms, 6 k-points, spin-polarised, light settings): 5.6 min on 4 vCPUs (Intel Xeon).", "r²SCAN+U single point with independent-particle optics, 2 runs (12 atoms, 160 k-points, spin-polarised): 2.3 min (1 k-point for the optics, 41 empty bands) and 24 min (97 empty bands, k·p interpolation between the k-points) on 16 vCPUs (Intel Xeon).", "Together these used 14 vCPU-hours."]}}